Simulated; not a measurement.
{"formula": "Cs2HfSeS2", "space_group": "Cmcm", "property": "electric field gradients and quadrupole couplings", "method": {"name": "r²SCAN+rVV10", "program": "dft", "known_error": "In our tests on 74 crystals, 83 quadrupole couplings of various elements lay typically 10% from the measured ones, and within 25% four times in five, though small ones can be far off."}, "notes": ["The gradients are for atoms at rest. Vzz is the tensor's principal value of largest size. A coupling is the size of eQVzz/h, for the isotope's tabulated quadrupole moment Q (Stone, IAEA, INDC(NDS)-0833, 2021).", "Spin–orbit coupling is left out, which can move the gradients at and beside Hf. In our tests it moved some heavy elements' by next to nothing, and Bi's in Bi₂Se₃ by over half.", "The remaining notes are on the crystal's structure and ground state.", "The gap in r²SCAN+rVV10 is typically 20 to 30% too narrow, by our tests."], "caution": "Some of these results are doubtful; see the notes after them.", "structure": {"cell": {"a": 12.585, "b": 9.428, "c": 6.8}, "sites": [["Cs", "8g", 0.1582, 0.1675, 0.25], ["Hf", "4c", 0, 0.5763, 0.25], ["Se", "4c", 0, 0.8393, 0.25], ["S", "8e", 0.3658, 0, 0]], "relaxed_in": "r²SCAN+rVV10", "starting_structure": "a guess, made by putting other elements into another crystal's structure, and relaxing or resizing it with learned potentials"}, "values": {"sites": {"Cs": {"Vzz_1e21_V_per_m2": -5.34, "asymmetry": 0.97, "isotope": "133Cs", "quadrupole_coupling_size_MHz": 0.443, "highest_NQR_line_MHz": 0.085}, "Hf": {"Vzz_1e21_V_per_m2": 14.7, "asymmetry": 0.35, "isotope": "177Hf", "quadrupole_coupling_size_MHz": 1201, "highest_NQR_line_MHz": 254}, "Se": {"Vzz_1e21_V_per_m2": -2.26, "asymmetry": 0.44}, "S": {"Vzz_1e21_V_per_m2": 0.28, "asymmetry": 0.04, "Vzz_axis": "at 43° to its shortest bond (to Hf)", "isotope": "33S", "quadrupole_coupling_size_MHz": 0.468, "highest_NQR_line_MHz": 0.234}}}, "ground_state": {"method": "r²SCAN+rVV10", "program": "dft", "energy_above_hull_meV_per_atom": 0, "magnetic_order": "none"}, "notes_on_the_results": {"notes": ["Among the atoms of S, Vzz lies along 2 different directions.", "By Löwdin's projections, S's p orbital along the axis of Vzz holds 1.54 electrons, and the two across it 1.58 each on average. These counts move charge from anions to cations, so they compare only between sites with like neighbours, and to about 0.03 electron. In our tests an imbalance of under 0.2 electron followed the gradient poorly.", "Where the asymmetry is near 1, Vzz's sign and axis say little."]}, "run_times": {"this_property": ["r²SCAN+rVV10 single point with electric field gradients (12 atoms, 90 k-points): 38 s on 4 vCPUs (Intel Xeon).", "r²SCAN+rVV10 single point (12 atoms, 90 k-points): 55 s on 4 vCPUs (Intel Xeon).", "Together these used 6.2 vCPU-minutes."]}}